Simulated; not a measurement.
{"formula": "La6Co2C", "space_group": "C2/m", "property": "orbital make-up of the electronic states", "method": {"name": "r²SCAN+rVV10, with Löwdin's projections of the states", "program": "our DFT code", "known_error": "In our tests on 61 crystals, our DFT code and VASP agreed within 0.05 eV on a centre and 1 point on a share nine times in ten, but another choice of orbitals often changes a share by 10 to 60% of itself, and typically moves a centre by 0.1 eV, or by 0.3 for an early metal's d and 0.7 for a metal's p."}, "notes": ["Our DFT code projects the states on free atoms' orbitals, made orthogonal by Löwdin's method, and our own script averages over energy, so counts and shares are approximate.", "The remaining notes are on the crystal's structure and ground state.", "r²SCAN puts the magnetic metals Cr, Fe and Co too low in energy beside many of their compounds, so one that has been made can seem unstable, most of all where that element is among its competing phases."], "caution": "The crystal's structure or ground state is in some doubt; see the notes after the results.", "structure": {"cell": {"a": 16.956, "b": 3.934, "c": 7.969, "beta": 102.82}, "sites": [["La", "4i", 0.1512, 0, 0.0485], ["La", "4i", 0.1775, 0, 0.5786], ["La", "4i", 0.4847, 0, 0.7622], ["Co", "4i", 0.3346, 0, 0.6932], ["C", "2a", 0, 0, 0]], "relaxed_in": "r²SCAN+rVV10", "starting_structure": "a calculated one from the Alexandria database"}, "values": {"filled_shells": null, "shares_at_the_fermi_level_percent": null}, "ground_state": {"method": "r²SCAN+rVV10", "program": "our DFT code", "energy_above_hull_meV_per_atom": 87, "magnetic_order": "ferromagnetic", "kind_of_order_is_decided_in_this_method": false}, "notes_on_the_results": {"notes": ["A run for this analysis departs from the ground state's: a moment differs by 0.47 μB. So one of the two isn't converged, or they are in different states. For that reason its figures, which follow, don't count as the crystal's values. Filled states per atom, of the shells that this analysis covers, with their centre, and in brackets their mean energies around the 10% and the 90% mark: La 5d, 2.2 electrons at −1.64 eV (−3.51 to −0.26); La 4f, 0.2 electrons at −1.50 eV (−2.50 to −0.24); Co 3d, 7.9 electrons at −1.81 eV (−2.36 to −1.19); C 2p, 3.1 electrons at −1.90 eV (−2.70 to −0.91). Energies are from the Fermi level, and states are counted down to −12 eV, or −17 for La 5d and C 2p. A shell may have gaps between its marks, and a little weight in a distant band can pull either one far out. The d shell of La is wide enough to take in part of its neighbours' states, so its count can be too high. The f shell of La is empty in the free atom, so what is counted in it is mixed in from other states, and depends much on the projection.", "A run for this analysis departs from the ground state's: a moment differs by 0.47 μB. So one of the two isn't converged, or they are in different states. For that reason its figures, which follow, don't count as the crystal's values. States at the Fermi level, per eV and per atom of each element: La 5d 0.654, La 4f 0.059, Co 3d 0.239 and C 2p 0.189. So the states there are 65% La 5d, 6% La 4f, 8% Co 3d, 3% C 2p and 18% in other orbitals. The d shell of La is wide enough to take in part of its neighbours' states, so its share can be too high. The f shell of La is empty in the free atom, so its share depends much on the projection. All the states, of both spins, per eV and atom: 0.674 at the Fermi level. Below it they average 0.888 over 0.3 eV and 0.839 over 1.5 eV, and above it 0.840 and 1.252. Within 1.5 eV of the Fermi level, and averaged over about 0.1 eV, that density is highest (1.84) at the lower end of that range. It is lowest (0.56) at −0.55 eV.", "The remaining notes are on the crystal's structure and ground state.", "The crystal's strongest bonds, judged by their lengths, formed layers before its relaxation, and now form a three-dimensional network.", "The magnetic order is undecided, since no order with opposed spins was tried. DFT often gives a metal weak moments that the real one lacks, so this one's may not be real."]}, "run_times": {"this_property": ["Our DFT code, r²SCAN+rVV10 single point with density of states, 4 runs (9 atoms, 2,601-point k-mesh for the density of states, spin-polarised): from 4.9 min (405 k-points) to 14 min (1,372 k-points) on 16 vCPUs (AMD EPYC), summing to 34 min."]}}